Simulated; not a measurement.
{"formula": "Sc3In", "space_group": "P6_3/mmc", "property": "sound speeds, the Debye temperature, and rough estimates of the thermal conductivity", "method": {"name": "Christoffel's equation for sound, starting from the crystal as relaxed in PBE+D3", "program": "dft", "run_in": "PBE+D3", "by_quantity": ["Debye temperature, longitudinal speed of sound, transverse speed of sound: PBE+D3, from the elastic constants"], "in_general": "The elastic constants, from strained cells in the ground state's own method, give the speeds and the Debye temperature. Cahill's model gives the conductivity of a glass, and Slack's formula a rough one for the crystal, with no scattering calculated and the anharmonicity guessed from Poisson's ratio. In our test on 51 measured crystals, with r²SCAN's elastic constants, Slack's was typically off by a factor of 2.6, either way. The ground state's own program gives the stresses. Our own scripts fit the elastic constants to them, and apply the published formulas."}, "values": {"longitudinal_sound_speed_of_a_polycrystal_in_km/s": 5.22, "shear_sound_speed_of_a_polycrystal_in_km/s": 3.06, "Debye_mean_of_the_sound_speeds_in_km/s": 3.39, "highest_sound_speed_in_any_direction_in_km/s": 5.33, "lowest_sound_speed_in_any_direction_in_km/s": 2.93, "acoustic_impedance_of_a_polycrystal_in_MRayl": 24.3, "Debye_temperature_from_the_elastic_constants_in_K": 359, "least_lattice_thermal_conductivity_at_300_K_by_Cahill's_model_in_W/(m_K)": 0.73, "lattice_thermal_conductivity_at_300_K_by_Slack's_formula_in_W/(m_K)": null}, "structure": {"cell": {"a": 6.322, "c": 5.142}, "sites": [["Sc", "6h", 0.8315, 0.663, 0.25], ["In", "2c", "1/3", "2/3", 0.25]], "relaxed_in": "PBE+D3", "starting_structure": "a measured one from the Crystallography Open Database"}, "notes_on_the_results": {"notes": ["Sound, from the elastic constants by the DFT code's PBE+D3: in a polycrystal 5.22 km/s lengthwise and 3.06 in shear, from a bulk modulus of 68.8 GPa, a shear modulus of 43.7 GPa and a density of 4.66 g/cm³. Its acoustic impedance is 24.3 MRayl.", "The three waves' speeds in km/s are 5.14, 3.16 and 2.93 along a; 5.33, 3.16 and 3.16 along c. Over all directions they range from 2.93 to 5.33.", "Debye temperature: 359 K, from a mean speed of 3.39 km/s, which is over the single crystal's directions and weights the slowest waves most.", "Cahill's model gives 0.73 W/(m K) at 300 K for the conductivity that its lattice would have as a glass, which is roughly the least that it could have.", "In PBE+D3 it is a metal, whose electrons carry and scatter heat, so Slack's estimate is left out."]}, "run_times": {"this_calculation": ["PBE+D3 relaxation in a fixed cell for the elastic constants, 5 runs (8 atoms, 1,573 k-points, spin-polarised): from 26 s to 4.7 min (both of those: 3 steps) on 16 vCPUs, summing to 7.9 min."]}}